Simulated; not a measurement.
{"material": "Ti2GaN", "space_group": "P6_3/mmc (194)", "method": "Plane-wave PAW DFT in our DFT code, on a perfect, fully ordered crystal, which may really be disordered, or stable only at another pressure or temperature. The main method, r²SCAN, relaxed it at 0 K within its space group, and searched its primitive cell for a lower electronic or magnetic state. Its Fermi surface is in r²SCAN, PBEsol, LAK (the meta-GGA of Lebeda, Aschebrock and Kümmel), HSE06 and r²SCAN with spin–orbit coupling, all from that structure and any moments, with no further search. Spin–orbit coupling is left out unless it's named. The interpolated bands were cut into sheets at a row of energies, for a thermal mean at 295 K, and Chambers's formula was summed over the electrons' semiclassical orbits on them, without magnetic breakdown. Except in any section on phonons, the scattering isn't calculated. Every state is assumed to have either the same mean free path λ or the same relaxation time, whose size then cancels from the weak-field Hall coefficient. In PBEsol and r²SCAN with spin–orbit coupling the sheets are the program's coarser ones, since the run with the usual ones failed. The Hall tensors for assumed scattering in PBEsol and r²SCAN with spin–orbit coupling, at 295 K, and any bands' parts of them, come instead from further runs, in which our own code summed the weak-field limit of Chambers's formula over the sheets' triangles, with no orbits. Those sheets were cut at the usual accuracy, though in r²SCAN with spin–orbit coupling without the program's optional refinement.", "definitions": "The Hall tensor R is that of E = (R B) × J, and is negative for electrons. Its mean is a third of its trace. The Hall density is 1/|eR|, from that mean, and counts the carriers only for a single round pocket. ρλ is the resistivity times an equal path, and its mean is that of the mean conductivity. The Hall mobility is the size of the mean R over the mean resistivity, so in an anisotropic metal it mixes directions. It's left out where the anisotropy is extreme, or puts it above the mobility for every choice of axes. The ballistic conductance is per area of the named plane. x lies along a, y in the plane of a and b, and z at right angles to both.", "tests": "Our tests, as shares of a Hall tensor's largest component (or of 0.5e-10 m³/C, if that is more), for assumed scattering: in the main method, finer meshes and sheets moved about 4,000 metals' tensors at 0 K by a median 0.3%, about one in 100 by over 10%, and the worst by 56%. Our own sum over the triangles stands in for the orbits where the usual sheets failed, where ρλ differs over tenfold between directions, or where the tensors at 0 and 295 K lie very far apart. In PBEsol, VASP with BoltzTraP2 repeated 131 cells of up to 8 atoms within a median 2.5% for equal paths and 5% for equal times, though a tenth were over about 20% off, and the worst 73%. The finer settings moved the mean transverse magnetoresistance at 100 T nm by a median 0.3% of itself and up to 20%, where it's over 0.001%. HSE06's k-mesh is twice as coarse as the others', and neither it nor the phonons' meshes were tested.", "lab_check": "Our Hall coefficients missed their lab check, which was fixed beforehand for equal paths. In 15 nonmagnetic compounds at room temperature, two of them silicides and none an aluminide, the main method's differed from the measured ones by a median 59%, with one sign wrong, and 5 of 14 elements' signs were wrong too. For equal times the compounds' differed by 57%, with no sign wrong. With the phonons' own scattering they differed by 39%, with no sign wrong, in the 14 that gave a value. Most of the measurements are of films or were read off figures, and three doubtful ones were left out. Other studies of three of our worst misses, which we looked for only afterwards, differ from those used by up to tenfold and lie nearer to ours, so these figures may overstate our errors up to twofold.", "series": ["Crystals in P6_3/mmc with 2 N, 4 Ti and 2 X in the primitive cell: Hall coefficients"], "with_the_phonons'_scattering": {"method": "The linearised Boltzmann equation was solved at 295 K, at each functional's own 0 K lattice and without spin–orbit coupling, with harmonic phonons and their couplings from density-functional perturbation theory. It leaves out thermal expansion, anharmonicity, defects and all other scattering. The mean free path is ρλ over the resistivity, averaged over three axes.", "by_method": {"r²SCAN": {"Hall_coefficient_1e-10_m3_C": {"field along a": -4.59, "field along c": -2.08, "mean": -3.76}, "resistivity_uohm_cm": {"along a": 20.7, "along c": 23.8, "mean": 21.7}, "mean_free_path_nm": 7.1, "Hall_mobility_cm2_V_s": 17.0, "cell_lengths_A": [2.997, 2.997, 13.256]}}, "the_resistivity's_lab_check": "This method missed its lab check. At room temperature the main method differed from the measured phonon-limited resistivities of 10 compounds by a factor of 1.6 on average (7 too low). Studies of one compound can differ by 70%. It differed from 16 less certain values, most of which include defects' resistance, by a factor of 1.9 on average (15 too low)."}, "Hall_coefficient_at_295_K_for_assumed_scattering_1e-10_m3_C": {"r²SCAN": {"equal_mean_free_paths": {"field along a": -2.68, "field along c": -3.8, "mean": -3.06}, "equal_relaxation_times": {"field along a": -5.5, "field along c": -4.03, "mean": -5.01}}, "PBEsol": {"equal_mean_free_paths": {"field along a": -3.11, "field along c": -4.07, "mean": -3.43}, "equal_relaxation_times": {"field along a": -6.41, "field along c": -5.03, "mean": -5.95}}, "LAK": {"equal_mean_free_paths": {"field along a": -1.95, "field along c": -3.48, "mean": -2.46}, "equal_relaxation_times": {"field along a": -4.54, "field along c": -3.23, "mean": -4.1}}, "HSE06": {"equal_mean_free_paths": {"field along a": -2.77, "field along c": -4.24, "mean": -3.26}, "equal_relaxation_times": {"field along a": -5.29, "field along c": -4.01, "mean": -4.86}}, "r²SCAN with spin–orbit coupling": {"equal_mean_free_paths": {"field along a": -2.72, "field along c": -3.62, "mean": -3.02}, "equal_relaxation_times": {"field along a": -5.47, "field along c": -3.74, "mean": -4.89}}}, "its_mean_for_equal_paths": {"sign": "All 5 methods with a value have it negative, though they share that assumption.", "range_across_methods_1e-10_m3_C": 0.97, "as_percent_of_their_mean_size": 32.0}, "from_that_mean": {"r²SCAN": {"sign": "as of electrons", "Hall_density_1e22_per_cm3": 2.04, "Hall_density_per_atom": 0.263, "Hall_mobility_for_each_nm_of_path_cm2_V_s": 2.0}, "PBEsol": {"sign": "as of electrons", "Hall_density_1e22_per_cm3": 1.82, "Hall_density_per_atom": 0.235, "Hall_mobility_for_each_nm_of_path_cm2_V_s": 2.13}, "LAK": {"sign": "as of electrons", "Hall_density_1e22_per_cm3": 2.54, "Hall_density_per_atom": 0.327, "Hall_mobility_for_each_nm_of_path_cm2_V_s": 1.68}, "HSE06": {"sign": "as of electrons", "Hall_density_1e22_per_cm3": 1.91, "Hall_density_per_atom": 0.247, "Hall_mobility_for_each_nm_of_path_cm2_V_s": 2.08}, "r²SCAN with spin–orbit coupling": {"sign": "as of electrons", "Hall_density_1e22_per_cm3": 2.07, "Hall_density_per_atom": 0.266, "Hall_mobility_for_each_nm_of_path_cm2_V_s": 1.96}}, "by_band_in_r²SCAN_for_equal_paths": {"about": "The bands near the Fermi level, upwards in energy, but for those with next to no part. Two that a screw axis sticks together on a face of the zone count as one.", "bands": [{"percent_of_the_conductivity": 5.8, "part_of_the_mean_Hall_coefficient_1e-10_m3_C": 0.664}, {"percent_of_the_conductivity": 36.8, "part_of_the_mean_Hall_coefficient_1e-10_m3_C": 1.5}, {"percent_of_the_conductivity": 57.4, "part_of_the_mean_Hall_coefficient_1e-10_m3_C": -5.22}]}, "magnetoresistance": {"about": "The rise of the resistivity in a field, in % and to no finer than 0.001, for equal paths. It depends only on the field times the path. A mean is over fields and currents along x, y and z. These values have no lab check.", "transverse_mean": {"r²SCAN": {"100 T nm": 1.5, "1000 T nm": 38.0}, "PBEsol": {"100 T nm": 1.7, "1000 T nm": 40.0}, "LAK": {"100 T nm": 1.3, "1000 T nm": 36.0}, "HSE06": {"100 T nm": 1.6, "1000 T nm": 39.0}, "r²SCAN with spin–orbit coupling": {"100 T nm": 2.3, "1000 T nm": 50.0}}, "longitudinal_mean": {"r²SCAN": {"100 T nm": 0.51, "1000 T nm": 10.0}, "PBEsol": {"100 T nm": 0.6, "1000 T nm": 10.0}, "LAK": {"100 T nm": 0.45, "1000 T nm": 10.0}, "HSE06": {"100 T nm": 0.53, "1000 T nm": 10.0}, "r²SCAN with spin–orbit coupling": {"100 T nm": 0.45, "1000 T nm": 8.3}}, "in_r²SCAN_at_100_T_nm": {"field along x": {"current along x": 0.66, "current along y": 1.6, "current along z": 0.73}, "field along y": {"current along x": 1.6, "current along y": 0.66, "current along z": 0.74}, "field along z": {"current along x": 2.3, "current along y": 2.3, "current along z": 0.22}}}, "Fermi_surface": {"r²SCAN": {"rho_lambda_1e-16_ohm_m2": {"along a": 16.0, "along c": 14.0, "mean": 15.3}, "mean_speed_1e5_m_s": 4.44, "ballistic_conductance_1e15_S_m2": {"(0001)": 0.471, "(10-10)": 0.453, "(11-20)": 0.448, "(10-11)": 0.469}}, "PBEsol": {"rho_lambda_1e-16_ohm_m2": {"along a": 17.1, "along c": 14.3, "mean": 16.1}, "mean_speed_1e5_m_s": 4.19, "ballistic_conductance_1e15_S_m2": {"(0001)": 0.46, "(10-10)": 0.428, "(11-20)": 0.423, "(10-11)": 0.442}}, "LAK": {"rho_lambda_1e-16_ohm_m2": {"along a": 15.0, "along c": 14.0, "mean": 14.6}, "mean_speed_1e5_m_s": 4.61, "ballistic_conductance_1e15_S_m2": {"(0001)": 0.475, "(10-10)": 0.479, "(11-20)": 0.476, "(10-11)": 0.497}}, "HSE06": {"rho_lambda_1e-16_ohm_m2": {"along a": 16.5, "along c": 14.2, "mean": 15.7}, "mean_speed_1e5_m_s": 5.51, "ballistic_conductance_1e15_S_m2": {"(0001)": 0.465, "(10-10)": 0.442, "(11-20)": 0.438, "(10-11)": 0.458}}, "r²SCAN with spin–orbit coupling": {"rho_lambda_1e-16_ohm_m2": {"along a": 16.1, "along c": 14.2, "mean": 15.4}, "mean_speed_1e5_m_s": 4.41, "ballistic_conductance_1e15_S_m2": {"(0001)": 0.466, "(10-10)": 0.45, "(11-20)": 0.446, "(10-11)": 0.467}}}, "at_0_K": {"Hall_coefficient_1e-10_m3_C": {"r²SCAN": {"equal_mean_free_paths": {"field along a": -3.25, "field along c": -3.9, "mean": -3.47}, "equal_relaxation_times": {"field along a": -5.6, "field along c": -4.06, "mean": -5.09}}}, "largest_change_of_a_component_with_finer_meshes_and_sheets_in_r²SCAN": {"equal_mean_free_paths": {"1e-10_m3_C": 0.01, "percent_of_the_largest_component": 0.3}, "equal_relaxation_times": {"1e-10_m3_C": 0.011, "percent_of_the_largest_component": 0.2}}}, "copper_calculated_likewise": {"Hall_coefficient_at_295_K_1e-10_m3_C": {"with_the_phonons'_scattering": {"r²SCAN": -0.399, "PBEsol": -0.389, "RPBE": -0.477}, "equal_mean_free_paths": {"r²SCAN": -0.357, "PBEsol": -0.358, "LAK": -0.35, "HSE06": -0.375}, "equal_relaxation_times": {"r²SCAN": -0.452, "PBEsol": -0.453, "LAK": -0.444, "HSE06": -0.472}}, "transverse_magnetoresistance_at_100_T_nm_percent": {"r²SCAN": 0.027, "PBEsol": 0.027, "LAK": 0.027, "HSE06": 0.028}}, "structure_in_r²SCAN": {"conventional_cell": {"lengths_A": [2.997, 2.997, 13.2563], "angles_deg": [90.0, 90.0, 120.0]}, "primitive_vectors_A": [[2.997, 0.0, 0.0], [-1.4985, 2.5955, 0.0], [0.0, 0.0, 13.2563]], "fractional_sites": [["Ti", 0.3333, 0.6667, 0.587], ["Ti", 0.6667, 0.3333, 0.087], ["Ti", 0.6667, 0.3333, 0.413], ["Ti", 0.3333, 0.6667, 0.913], ["Ga", 0.3333, 0.6667, 0.25], ["Ga", 0.6667, 0.3333, 0.75], ["N", 0.0, 0.0, 0.0], ["N", 0.0, 0.0, 0.5]]}, "run_times": ["r²SCAN relaxation of the crystal, with a search for lower electronic states, in our DFT code (8 atoms): 86 s on 32 vCPUs (Intel Xeon).", "r²SCAN Fermi sheets at 295 K, with their orbits in a magnetic field, in our DFT code (8 atoms): 203 s on 16 vCPUs (Intel Xeon).", "r²SCAN Fermi sheets at 0 K, with their orbits in a magnetic field, in our DFT code, 2 runs (8 atoms): 26 to 36 s each on 16 vCPUs (AMD EPYC, AMD EPYC 9755).", "PBEsol Fermi sheets at 295 K, with their orbits in a magnetic field, in our DFT code, in which at least one calculation stopped for want of memory: 65 s on 16 vCPUs (AMD EPYC).", "PBEsol Fermi sheets at 295 K, with their orbits in a magnetic field, in our DFT code (8 atoms): 44 s on 16 vCPUs (Intel Xeon).", "LAK Fermi sheets at 295 K, with their orbits in a magnetic field, in our DFT code (8 atoms): 103 s on 16 vCPUs (AMD EPYC).", "HSE06 Fermi sheets at 295 K, with their orbits in a magnetic field, in our DFT code (8 atoms): 270 s on 16 vCPUs (Intel Xeon).", "r²SCAN with spin–orbit coupling Fermi sheets at 295 K, with their orbits in a magnetic field, in our DFT code, in which at least one calculation stopped for want of memory: 269 s on 16 vCPUs (Intel Xeon).", "r²SCAN with spin–orbit coupling Fermi sheets at 295 K, with their orbits in a magnetic field, in our DFT code (8 atoms): 68 s on 16 vCPUs (Intel Xeon).", "r²SCAN phonons and their Hall coefficient, in our DFT code (8 atoms): 712 s on 32 vCPUs (AMD EPYC).", "PBEsol Fermi sheets at 295 K, for the sum over their triangles, in our DFT code, 2 runs (8 atoms): 41 to 166 s each on 16 vCPUs (AMD EPYC).", "r²SCAN with spin–orbit coupling Fermi sheets at 295 K, for the sum over their triangles, in our DFT code (8 atoms): 151 s on 16 vCPUs (Intel Xeon)."]}